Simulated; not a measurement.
{"material": "amorphous Si₀.₈Al₀.₂O₁.₉ on 4H-SiC", "family": "amorphous insulators on GaN and silicon carbide", "design": {"channel": "4H-SiC", "host": "Si", "guest": "Al", "share": 0.2, "nitrogen": 0}, "what": "one cell of amorphous Si₀.₈Al₀.₂O₁.₉", "formula": "Al8O76Si32", "method": "Quenched from the melt with the learned potential PET-MAD, which also gave the vibrations, and relaxed with its cell in r²SCAN (our DFT code). The gap with vibrations is from one snapshot, so its difference from the gap at rest is noisy. A gap is at Γ. It passes over one filled level for every 20 anions, and up to as many empty ones that are spread over fewer than ten atoms. The optical permittivity is from r²SCAN in VASP.", "check_against_measurements": {"summary": "Barriers for holes were compared with 18 photoemission values from three groups, mostly of simple oxides on GaN. A change of insulator within one group's values was 0.63 eV off, against 1.03 eV for predicting no change, but among the metal oxides alone it was hardly better than predicting no change. Barriers for electrons failed the same check (1.6 eV off, no better than no change), and oxynitrides, the interface's own dipole and the other properties are unchecked.", "properties": {"barrier for holes": {"bar": "missed, with an error in a change of 0.63 eV, where 0.5 was allowed and predicting no change gives 1.03", "least_change_taken_as_resolved": "0.65 eV"}}, "failed": {"barrier for electrons": "an error in a change of 1.63 eV, against a bar of 0.50 and 1.60 for predicting no change"}}, "known_limit": "Against 12 measured cases on GaN and SiC, ten of this method's conduction edges were within about 0.8 eV, as often high as low. MgO's was about 3 eV too low, and that of an oxide of Al and Ti 1.5 eV too high. So a change in the barrier for electrons between insulators was no better than predicting none.", "caveats": ["By our own rule, a cell is partly crystallised if its cations' strongest Bragg peak is over half a perfect crystal's. Glassy ones have 0.15 to 0.4 of it, and some lie between.", "The hybrid's gaps of these glasses can miss those of real films by about 2 eV either way. Silica's is 9.9 eV against a measured 8.9 (Afanas'ev and Stesmans, 2000), and MgO's barriers on GaN are 2.3 eV for holes and 0.1 for electrons, against a measured 1.2 and 2.8 (Supardan and colleagues, 2019)."], "quench_ps": 13.8, "partly_crystallised": false, "density_g_cm3": 2.239, "optical_permittivity_zz": 2.146, "gap_ev": {"r2scan": 5.247, "hse06": 6.371, "dielectric_dependent_pbe0": 9.376, "dielectric_dependent_pbe0_with_vibrations": 8.981}, "cations": {"Al": {"anions_around": 4.0, "median_bond_angstrom": 1.745}, "Si": {"anions_around": 4.0, "median_bond_angstrom": 1.62}}, "largest_force_left_ev_angstrom": 0.037, "structure_from_learned_potential": {"lattice_angstrom": [[12.028, 0.0, 0.0], [0.0, 12.028, 0.0], [0.0, 0.0, 12.028]], "sites_fractional": [["O", 0.3334, 0.3513, 0.9265], ["O", 0.6697, 0.3383, 0.9118], ["O", 0.4737, 0.6195, 0.9578], ["O", 0.3865, 0.7791, 0.1552], ["Si", 0.4445, 0.6287, 0.4573], ["O", 0.6695, 0.1914, 0.5016], ["O", 0.5779, 0.9885, 0.9782], ["Si", 0.67, 0.8696, 0.3526], ["Si", 0.7269, 0.415, 0.0032], ["Si", 0.6404, 0.8874, 0.6103], ["O", 0.0068, 0.0489, 0.8037], ["Al", 0.8077, 0.8177, 0.7792], ["Si", 0.1458, 0.8855, 0.3854], ["O", 0.2262, 0.2714, 0.0732], ["Si", 0.6743, 0.8951, 0.9823], ["O", 0.1855, 0.5104, 0.2842], ["Si", 0.9347, 0.3201, 0.4285], ["Si", 0.9915, 0.4114, 0.0428], ["Si", 0.9997, 0.1891, 0.5641], ["Si", 0.8326, 0.6599, 0.3135], ["O", 0.9768, 0.4404, 0.4671], ["O", 0.7594, 0.9029, 0.8804], ["O", 0.0081, 0.2906, 0.1071], ["O", 0.7188, 0.7989, 0.6693], ["Si", 0.1856, 0.8359, 0.6271], ["Si", 0.9966, 0.5702, 0.4966], ["O", 0.4607, 0.3187, 0.1109], ["O", 0.7335, 0.5749, 0.3134], ["O", 0.4206, 0.6756, 0.3329], ["O", 0.204, 0.1562, 0.8116], ["O", 0.1745, 0.9443, 0.8744], ["Al", 0.1648, 0.1399, 0.3597], ["O", 0.0462, 0.2235, 0.4326], ["O", 0.5749, 0.5957, 0.4626], ["O", 0.0936, 0.1134, 0.9998], ["O", 0.0265, 0.8288, 0.3491], ["Si", 0.3838, 0.6537, 0.8652], ["Si", 0.4589, 0.0503, 0.9632], ["O", 0.4242, 0.7261, 0.5445], ["O", 0.4743, 0.2859, 0.4598], ["O", 0.795, 0.7967, 0.3491], ["O", 0.4786, 0.3782, 0.772], ["O", 0.1877, 0.816, 0.4941], ["O", 0.5776, 0.8174, 0.2733], ["O", 0.484, 0.095, 0.5482], ["Si", 0.9208, 0.8345, 0.2714], ["O", 0.0305, 0.5127, 0.1288], ["O", 0.7384, 0.9246, 0.0973], ["O", 0.0807, 0.4084, 0.9429], ["O", 0.3229, 0.5408, 0.8238], ["O", 0.7083, 0.9879, 0.3046], ["O", 0.1272, 0.0122, 0.4129], ["Si", 0.3558, 0.4103, 0.8056], ["Si", 0.1216, 0.0684, 0.8764], ["O", 0.3842, 0.0958, 0.0644], ["O", 0.6711, 0.4029, 0.4494], ["Si", 0.6306, 0.5091, 0.3769], ["O", 0.1277, 0.9547, 0.6479], ["O", 0.2323, 0.8649, 0.2852], ["O", 0.2513, 0.3625, 0.7323], ["O", 0.9044, 0.954, 0.2199], ["Al", 0.229, 0.5393, 0.4132], ["Si", 0.1563, 0.5592, 0.1621], ["O", 0.8625, 0.4235, 0.005], ["Al", 0.2151, 0.4004, 0.9958], ["O", 0.6318, 0.8612, 0.4774], ["O", 0.9476, 0.6295, 0.6082], ["O", 0.1698, 0.6951, 0.1681], ["O", 0.3059, 0.8407, 0.6811], ["O", 0.8908, 0.2661, 0.5455], ["O", 0.6288, 0.2576, 0.2958], ["O", 0.9551, 0.0666, 0.5919], ["O", 0.3151, 0.1997, 0.6174], ["O", 0.6809, 0.0141, 0.6226], ["Si", 0.7817, 0.0088, 0.1905], ["Si", 0.2187, 0.2358, 0.7023], ["Si", 0.39, 0.185, 0.505], ["Si", 0.4855, 0.7284, 0.2286], ["O", 0.0961, 0.2321, 0.644], ["O", 0.2957, 0.7494, 0.9039], ["Al", 0.3778, 0.2397, 0.0287], ["Si", 0.0035, 0.984, 0.686], ["O", 0.2301, 0.8808, 0.0637], ["Al", 0.5612, 0.3549, 0.1963], ["O", 0.5462, 0.4661, 0.2853], ["Si", 0.5885, 0.6424, 0.0222], ["O", 0.356, 0.5305, 0.4732], ["O", 0.1283, 0.1471, 0.2223], ["O", 0.8975, 0.7159, 0.2067], ["Al", 0.5665, 0.2738, 0.8275], ["Si", 0.6073, 0.1259, 0.6037], ["O", 0.4789, 0.1761, 0.9063], ["Si", 0.2533, 0.8015, 0.1682], ["O", 0.3863, 0.9504, 0.9048], ["O", 0.9321, 0.8657, 0.6864], ["O", 0.6074, 0.1969, 0.7138], ["O", 0.5584, 0.6456, 0.1537], ["O", 0.6339, 0.7654, 0.9881], ["O", 0.6765, 0.542, 0.0042], ["O", 0.5169, 0.8838, 0.6619], ["Si", 0.4268, 0.7868, 0.663], ["O", 0.9012, 0.7071, 0.8048], ["O", 0.7912, 0.1367, 0.1652], ["O", 0.2441, 0.5167, 0.0724], ["Si", 0.9794, 0.7238, 0.6994], ["Si", 0.1124, 0.2015, 0.1031], ["Al", 0.7651, 0.2626, 0.2259], ["O", 0.9263, 0.6295, 0.3993], ["O", 0.2995, 0.1661, 0.4081], ["O", 0.8641, 0.3118, 0.3188], ["Si", 0.6068, 0.284, 0.4302], ["O", 0.1271, 0.5876, 0.497], ["O", 0.7007, 0.3605, 0.1307], ["O", 0.4541, 0.701, 0.7607], ["O", 0.1116, 0.7426, 0.693], ["Si", 0.2757, 0.8801, 0.9364]]}, "structure_after_r2scan": {"lattice_angstrom": [[11.859, -0.087, -0.061], [-0.087, 11.987, -0.152], [-0.061, -0.152, 12.162]], "sites_fractional": [["O", 0.3349, 0.3545, 0.927], ["O", 0.6667, 0.3327, 0.9159], ["O", 0.4686, 0.6193, 0.956], ["O", 0.3899, 0.7855, 0.1587], ["Si", 0.4483, 0.6324, 0.4564], ["O", 0.6724, 0.1954, 0.5011], ["O", 0.5791, 0.9858, 0.963], ["Si", 0.6777, 0.8662, 0.3614], ["Si", 0.723, 0.412, 0.0083], ["Si", 0.6455, 0.8896, 0.6156], ["O", 0.0017, 0.051, 0.7986], ["Al", 0.8132, 0.8173, 0.7889], ["Si", 0.1476, 0.89, 0.3821], ["O", 0.2274, 0.2688, 0.0694], ["Si", 0.6734, 0.8927, 0.9856], ["O", 0.1843, 0.5172, 0.2865], ["Si", 0.9332, 0.3193, 0.4322], ["Si", 0.991, 0.411, 0.0445], ["Si", 0.9977, 0.1838, 0.5598], ["Si", 0.8393, 0.6562, 0.3089], ["O", 0.9755, 0.4404, 0.4724], ["O", 0.7732, 0.8979, 0.898], ["O", 0.0077, 0.291, 0.1072], ["O", 0.7172, 0.804, 0.6836], ["Si", 0.1859, 0.8402, 0.6214], ["Si", 0.9989, 0.572, 0.4929], ["O", 0.4603, 0.3197, 0.1094], ["O", 0.7377, 0.5709, 0.3117], ["O", 0.4187, 0.6782, 0.3343], ["O", 0.2045, 0.15, 0.812], ["O", 0.1638, 0.9393, 0.8755], ["Al", 0.1628, 0.142, 0.3568], ["O", 0.0445, 0.2231, 0.4316], ["O", 0.5814, 0.6046, 0.4597], ["O", 0.0887, 0.1123, 0.9975], ["O", 0.029, 0.8301, 0.3412], ["Si", 0.3809, 0.6551, 0.862], ["Si", 0.4588, 0.0485, 0.9567], ["O", 0.4268, 0.7274, 0.5471], ["O", 0.4744, 0.288, 0.4681], ["O", 0.8026, 0.7935, 0.3487], ["O", 0.4784, 0.3772, 0.7725], ["O", 0.1893, 0.8214, 0.4889], ["O", 0.5819, 0.8148, 0.2823], ["O", 0.4868, 0.092, 0.5409], ["Si", 0.9216, 0.8331, 0.2644], ["O", 0.0299, 0.5146, 0.1302], ["O", 0.7167, 0.9248, 0.1091], ["O", 0.0807, 0.407, 0.9463], ["O", 0.3211, 0.5403, 0.8173], ["O", 0.7167, 0.9861, 0.3174], ["O", 0.124, 0.0163, 0.4116], ["Si", 0.3545, 0.409, 0.8062], ["Si", 0.1168, 0.0661, 0.875], ["O", 0.3903, 0.0955, 0.0609], ["O", 0.6718, 0.4077, 0.4519], ["Si", 0.633, 0.5113, 0.3778], ["O", 0.1272, 0.9587, 0.6448], ["O", 0.2358, 0.875, 0.2831], ["O", 0.2494, 0.3551, 0.734], ["O", 0.9026, 0.9503, 0.2116], ["Al", 0.2319, 0.5423, 0.4143], ["Si", 0.1575, 0.5623, 0.1649], ["O", 0.86, 0.4223, 0.008], ["Al", 0.2169, 0.3998, 0.9992], ["O", 0.644, 0.8536, 0.4852], ["O", 0.9407, 0.6368, 0.5963], ["O", 0.1714, 0.6988, 0.169], ["O", 0.3064, 0.8462, 0.6787], ["O", 0.8902, 0.2639, 0.5462], ["O", 0.6242, 0.26, 0.2988], ["O", 0.9493, 0.0613, 0.5848], ["O", 0.318, 0.1907, 0.6201], ["O", 0.6874, 0.0178, 0.6197], ["Si", 0.7768, 0.0066, 0.1977], ["Si", 0.2197, 0.2267, 0.703], ["Si", 0.3905, 0.1831, 0.5066], ["Si", 0.4858, 0.7297, 0.2321], ["O", 0.0969, 0.2209, 0.642], ["O", 0.2889, 0.7471, 0.9016], ["Al", 0.3788, 0.2383, 0.0244], ["Si", 0.0007, 0.9855, 0.6809], ["O", 0.2301, 0.8815, 0.0629], ["Al", 0.5582, 0.3558, 0.1997], ["O", 0.543, 0.4675, 0.2891], ["Si", 0.5843, 0.6408, 0.0238], ["O", 0.3618, 0.5299, 0.4707], ["O", 0.1279, 0.149, 0.2198], ["O", 0.8957, 0.7129, 0.2003], ["Al", 0.5642, 0.2718, 0.8254], ["Si", 0.6106, 0.1269, 0.5995], ["O", 0.4747, 0.1739, 0.9002], ["Si", 0.2552, 0.8071, 0.1682], ["O", 0.3795, 0.9491, 0.9007], ["O", 0.9306, 0.8655, 0.6853], ["O", 0.6068, 0.1972, 0.7107], ["O", 0.5549, 0.6459, 0.1538], ["O", 0.632, 0.7621, 0.9878], ["O", 0.671, 0.5382, 0.0084], ["O", 0.5192, 0.8898, 0.663], ["Si", 0.428, 0.791, 0.6646], ["O", 0.9073, 0.706, 0.8007], ["O", 0.7862, 0.1342, 0.1717], ["O", 0.2468, 0.5158, 0.0788], ["Si", 0.9782, 0.7262, 0.6925], ["Si", 0.1113, 0.201, 0.1016], ["Al", 0.7614, 0.2624, 0.2293], ["O", 0.9404, 0.6245, 0.3861], ["O", 0.2983, 0.169, 0.4091], ["O", 0.8617, 0.3119, 0.3227], ["Si", 0.6067, 0.287, 0.4334], ["O", 0.1318, 0.5875, 0.5016], ["O", 0.6991, 0.3593, 0.1347], ["O", 0.4527, 0.7077, 0.7627], ["O", 0.112, 0.7451, 0.6835], ["Si", 0.2686, 0.8782, 0.9351]]}, "run_times": ["r²SCAN and HSE06 on the channel's crystal in our DFT code (8 atoms): 8 s on 16 vCPUs (Intel Xeon).", "melt, quench and vibrations of the glass with PET-MAD, 6 runs (116 atoms): 2,184 to 2,346 s each on 4 vCPUs (AMD EPYC).", "r²SCAN relaxation of the glass in our DFT code, 6 runs (116 atoms): 107 to 225 s each on 16 vCPUs (AMD EPYC, Intel Xeon).", "levels of the glass in our DFT code, once with HSE06 and twice with dielectric-dependent PBE0, 6 runs (116 atoms): 189 to 423 s each on 16 vCPUs (AMD EPYC).", "melt and quench of the insulator on the channel with PET-MAD, 10 runs (296 atoms): 712 to 4,034 s each on 16 vCPUs (AMD EPYC, Intel Xeon).", "r²SCAN relaxation of the stack in our DFT code, 10 runs (392 atoms): 170 to 347 s each on 16 vCPUs (AMD EPYC, Intel Xeon)."]}